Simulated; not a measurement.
{"material": "amorphous SiO₂/largely crystalline HfO₂ with an oxide layer of 75% La and 25% Tl", "family": "dipole layers between amorphous silica and largely crystalline hafnia", "design": {"dopant": "Tl", "codopant": "La", "share": 75}, "added_cations_1e14_per_cm2": {"La": 5.44, "Tl": 1.81}, "method": "Learned potentials made this structure. NEP89 quenched the two films, and PET-MAD relaxed them, and then, with every mass set to 25 u, melted the middle of the stack at 5000 K, held it at 3200 K for 4.5 ps, cooled it to 1400 K in 9 ps and then to 100 K, and relaxed it. r²SCAN at 500 eV (PAW, Γ point, dipole correction) then relaxed it for up to 12 steps, towards 0.12 eV/Å. Atoms tagged 0 stayed where the potentials put them, and those tagged 2 moved as one body. The undoped stacks' and crystalline oxides' values were calculated beforehand in the DFT code, with the same PAW files. A threshold shift is the vacuum step of a blank, which is the same stack with a layer of HfO₂, less this stack's.", "check_against_measurements": "This method missed its check: for six elements, differences between mean shifts were 0.32 V off, where 0.25 was allowed and predicting no change gives 0.44. That supports a large change's direction, and not its size. The other quantities are unchecked. No measured shift was compared for Tl.", "limits": "There is no silicon channel, gate metal or fixed charge, and the layer was put at the interface by hand. The potentials have no explicit long-range electrostatics. PET-MAD's energies favour large dipoles more than r²SCAN's do, so it probably exaggerates differences between layers. The slab's free faces can set its gap. The melt's height is fixed by an assumed volume for each oxide, which the added thickness mostly repeats.", "note": "This is one small glass. Its step scatters from glass to glass by 0.6 to 1.2 V, depending on the layer, so only the mean of many is a prediction. A state's shares are as the DFT code divides it among the atoms, and another division would give other shares.", "zero_of_the_shifts": "The blank only adds HfO₂ to HfO₂, which should shift nothing, yet its vacuum step lies 0.26 ± 0.05 V from that of the stack with no layer, for an unknown cause. So the zero of these shifts is unsure by about that much, and those from the blank were mostly more negative than the measured ones.", "threshold_shift_of_all_cells_V": {"mean": -0.825, "standard_error": 0.069, "cells": 127, "mean_from_the_stack_with_no_layer": -0.556}, "r2SCAN": {"vacuum_step_hafnia_less_silica_eV": -0.73, "slab_gap_eV": 3.559, "highest_filled_state_shares": {"O": 0.75, "Si": 0.01, "Hf": 0.04, "Tl": 0.19, "La": 0.01}, "lowest_empty_state_shares": {"O": 0.07, "Si": 0.01, "Hf": 0.01, "Tl": 0.0, "La": 0.9}, "threshold_shift_V": -0.018, "largest_force_left_eV_per_angstrom": 0.462, "dopants": {"La": {"effective_coordination_number": 5.21, "oxygen_bond_angstrom": 2.447, "share_of_its_oxygens_on_Si": 0.56, "share_of_its_oxygens_on_Hf": 0.59}, "Tl": {"effective_coordination_number": 5.75, "oxygen_bond_angstrom": 2.86, "share_of_its_oxygens_on_Si": 0.13, "share_of_its_oxygens_on_Hf": 0.93}}, "Si_O_Si_bridges": 40, "oxygens_on_one_Si": 16, "O_O_bonds": 0}, "structure_from_the_learned_potentials": {"cell_angstrom": [10.5, 10.5, 29.0], "elements": "O Si Si O Si Si O O O O O O O O Si Si O Si O O Si O Si O O O O O O O O O Si Si Si Si O Si O O O O O O O O O Si Si Si O O Si O Si Si Si O O Si O Si O O O O O O O O Si O O O O Hf O Hf Hf O O Hf O O Hf O O O O O O O O O Hf O O O O Hf Hf O Hf Hf Hf O O Hf O Hf O O Hf Hf Hf O Hf O Hf Hf O Hf O O O O O O O O O O O O Hf O O Hf O O Hf Hf O O O O O Tl La O O Tl O O O O La La La La O La", "tags": "001111010100100111101010100001111000001110011111100001000101111000001001212112212111211222221112121212211222212222211212111111122121111222211212111111111111111111", "positions_angstrom": [[3.792, 8.636, 7.468], [7.759, 6.128, 5.735], [9.667, 1.224, 9.253], [3.138, 7.198, 14.328], [0.19, 8.691, 8.842], [0.893, 10.448, 12.761], [2.529, 9.743, 5.539], [4.08, 5.328, 9.676], [0.84, 8.974, 7.342], [9.544, 7.466, 8.714], [9.82, 1.981, 7.87], [0.315, 0.647, 5.85], [1.018, 8.574, 10.137], [5.934, 2.507, 5.444], [5.158, 8.145, 8.209], [7.389, 2.464, 11.12], [7.818, 3.944, 11.629], [3.216, 1.044, 8.897], [4.341, 3.655, 15.946], [5.305, 6.587, 7.827], [1.613, 2.274, 10.868], [7.894, 6.068, 7.346], [4.794, 6.452, 10.61], [7.062, 10.428, 5.399], [6.29, 5.932, 10.899], [6.581, 5.103, 5.287], [7.075, 1.338, 7.597], [5.059, 8.904, 5.162], [7.426, 7.683, 5.326], [3.481, 10.409, 9.998], [9.957, 9.842, 12.325], [6.153, 2.474, 10.035], [7.852, 5.468, 11.055], [0.003, 4.905, 5.874], [1.467, 10.311, 6.624], [2.9, 5.617, 5.668], [6.392, 8.9, 7.467], [5.436, 4.038, 5.752], [3.839, 6.616, 11.905], [5.038, 7.949, 9.872], [0.299, 1.934, 10.093], [0.161, 3.307, 5.721], [8.515, 2.015, 5.548], [8.504, 6.717, 11.84], [0.741, 0.908, 14.087], [1.822, 0.919, 11.806], [1.46, 3.42, 11.955], [5.433, 4.554, 16.725], [6.079, 1.24, 8.9], [7.073, 1.446, 5.978], [10.377, 5.223, 7.473], [4.625, 1.343, 8.176], [3.629, 8.592, 5.832], [8.652, 5.161, 9.657], [6.535, 8.962, 5.828], [9.963, 1.967, 6.25], [4.356, 5.309, 8.092], [1.163, 6.492, 12.841], [9.2, 5.596, 5.153], [2.711, 6.189, 13.03], [2.817, 2.377, 9.803], [2.583, 8.736, 14.557], [9.623, 10.093, 9.072], [1.372, 5.433, 5.2], [4.016, 4.548, 5.081], [2.956, 5.472, 7.293], [5.168, 4.098, 7.367], [2.117, 0.875, 7.697], [5.731, 3.716, 18.11], [3.246, 7.139, 5.26], [9.157, 5.873, 8.326], [8.424, 1.523, 10.245], [4.357, 7.382, 23.919], [4.294, 3.63, 20.322], [0.859, 10.197, 23.874], [6.248, 9.966, 19.464], [5.457, 0.858, 18.167], [0.859, 3.577, 22.384], [4.359, 8.828, 22.397], [9.164, 6.608, 15.646], [6.111, 4.992, 21.903], [6.048, 4.813, 19.785], [4.533, 8.906, 20.078], [3.641, 1.652, 13.743], [4.358, 3.576, 22.386], [7.93, 4.057, 20.219], [2.934, 4.73, 13.724], [6.11, 10.242, 21.913], [0.858, 4.942, 23.859], [7.856, 10.196, 23.874], [7.861, 4.943, 23.859], [2.609, 4.99, 21.903], [4.292, 6.049, 19.716], [5.962, 8.721, 17.888], [0.621, 2.573, 17.467], [7.856, 2.138, 23.915], [10.14, 9.429, 17.853], [7.856, 7.383, 23.918], [9.478, 4.094, 17.871], [6.107, 6.238, 23.489], [0.725, 7.823, 18.713], [4.356, 2.136, 23.917], [0.859, 8.83, 22.4], [2.045, 2.772, 13.768], [9.83, 4.948, 19.82], [2.609, 2.462, 22.102], [9.609, 7.716, 22.108], [7.858, 8.829, 22.398], [9.607, 10.242, 21.918], [4.454, 7.58, 18.497], [6.107, 7.715, 22.106], [2.608, 10.243, 21.915], [9.608, 6.237, 23.489], [9.607, 0.995, 23.498], [2.608, 6.238, 23.489], [0.696, 9.041, 20.234], [8.368, 5.716, 17.155], [0.858, 2.138, 23.914], [9.574, 10.382, 19.737], [6.108, 0.991, 23.496], [1.142, 6.186, 19.85], [2.641, 4.751, 19.824], [6.877, 6.118, 18.533], [1.7, 0.976, 16.779], [2.116, 4.009, 18.01], [7.881, 0.83, 19.187], [9.582, 1.608, 16.455], [9.607, 2.463, 22.104], [4.362, 10.194, 23.871], [6.7, 9.472, 12.771], [4.359, 4.942, 23.86], [4.682, 6.019, 16.909], [8.995, 9.719, 14.901], [0.123, 1.45, 19.073], [7.609, 0.29, 13.915], [9.609, 4.99, 21.902], [6.106, 2.463, 22.103], [7.857, 3.578, 22.385], [2.609, 7.716, 22.107], [2.534, 7.627, 17.836], [0.057, 10.38, 16.054], [2.608, 0.993, 23.497], [7.938, 9.058, 20.25], [0.858, 7.383, 23.918], [1.168, 8.704, 15.347], [7.154, 1.634, 12.476], [3.831, 9.554, 15.12], [6.104, 8.047, 15.401], [7.42, 2.062, 17.394], [1.294, 3.41, 15.517], [2.138, 9.343, 13.063], [2.833, 0.902, 19.753], [6.314, 10.409, 9.815], [0.844, 3.714, 20.293], [6.494, 0.887, 15.374], [6.938, 4.646, 16.105], [4.293, 10.492, 12.006], [2.507, 5.33, 16.066], [4.154, 1.168, 16.187], [9.841, 7.53, 13.678], [9.553, 6.624, 18.603], [7.997, 9.139, 10.738]]}, "structure_after_r2SCAN": {"cell_angstrom": [10.5, 10.5, 29.0], "elements": "O Si Si O Si Si O O O O O O O O Si Si O Si O O Si O Si O O O O O O O O O Si Si Si Si O Si O O O O O O O O O Si Si Si O O Si O Si Si Si O O Si O Si O O O O O O O O Si O O O O Hf O Hf Hf O O Hf O O Hf O O O O O O O O O Hf O O O O Hf Hf O Hf Hf Hf O O Hf O Hf O O Hf Hf Hf O Hf O Hf Hf O Hf O O O O O O O O O O O O Hf O O Hf O O Hf Hf O O O O O Tl La O O Tl O O O O La La La La O La", "tags": "001111010100100111101010100001111000001110011111100001000101111000001001212112212111211222221112121212211222212222211212111111122121111222211212111111111111111111", "positions_angstrom": [[3.792, 8.636, 7.468], [7.759, 6.128, 5.735], [9.628, 1.147, 9.197], [3.224, 6.932, 14.206], [0.06, 8.749, 8.788], [0.95, 10.311, 12.702], [2.529, 9.743, 5.539], [4.184, 5.294, 9.685], [0.84, 8.974, 7.342], [9.497, 7.459, 8.676], [9.82, 1.981, 7.87], [0.315, 0.647, 5.85], [0.694, 8.692, 10.194], [5.934, 2.507, 5.444], [5.158, 8.145, 8.209], [7.401, 2.425, 11.117], [7.711, 3.932, 11.649], [3.227, 1.001, 8.901], [4.966, 3.354, 15.692], [5.305, 6.587, 7.827], [1.59, 2.039, 10.849], [7.894, 6.068, 7.346], [4.94, 6.442, 10.555], [7.062, 10.428, 5.399], [6.504, 6.102, 10.729], [6.581, 5.103, 5.287], [7.075, 1.338, 7.597], [5.059, 8.904, 5.162], [7.426, 7.683, 5.326], [3.547, 10.35, 9.964], [9.892, 10.012, 12.309], [6.114, 2.385, 10.093], [7.952, 5.409, 11.045], [0.003, 4.905, 5.874], [1.467, 10.311, 6.624], [2.9, 5.617, 5.668], [6.392, 8.9, 7.467], [5.436, 4.038, 5.752], [4.089, 6.525, 11.9], [5.059, 7.962, 9.857], [0.446, 1.325, 10.037], [0.161, 3.307, 5.721], [8.515, 2.015, 5.548], [8.683, 6.572, 11.873], [0.97, 0.71, 14.078], [1.996, 0.764, 11.849], [1.269, 3.148, 11.942], [6.059, 4.244, 16.484], [6.082, 1.2, 8.904], [7.073, 1.446, 5.978], [10.377, 5.223, 7.473], [4.625, 1.343, 8.176], [3.629, 8.592, 5.832], [8.745, 5.098, 9.651], [6.535, 8.962, 5.828], [9.963, 1.967, 6.25], [4.356, 5.309, 8.092], [1.384, 6.163, 12.535], [9.2, 5.596, 5.153], [2.906, 5.936, 12.884], [2.789, 2.318, 9.813], [2.799, 8.522, 14.343], [9.395, 10.051, 8.871], [1.372, 5.433, 5.2], [4.016, 4.548, 5.081], [2.956, 5.472, 7.293], [5.168, 4.098, 7.367], [2.117, 0.875, 7.697], [6.267, 3.441, 17.904], [3.246, 7.139, 5.26], [9.157, 5.873, 8.326], [8.522, 1.792, 10.142], [4.969, 7.004, 23.73], [4.915, 3.262, 20.135], [1.472, 9.818, 23.685], [6.834, 9.637, 19.271], [5.973, 0.522, 17.99], [1.471, 3.199, 22.195], [4.972, 8.45, 22.208], [9.642, 6.382, 15.505], [6.723, 4.614, 21.714], [6.635, 4.466, 19.607], [5.174, 8.512, 19.889], [3.911, 1.557, 13.579], [4.97, 3.198, 22.198], [8.53, 3.741, 20.01], [3.184, 4.461, 13.501], [6.723, 9.864, 21.724], [1.47, 4.564, 23.67], [8.469, 9.818, 23.685], [8.473, 4.565, 23.67], [3.221, 4.612, 21.714], [4.893, 5.69, 19.538], [6.59, 8.424, 17.665], [1.177, 2.288, 17.416], [8.468, 1.76, 23.726], [10.647, 9.091, 17.753], [8.468, 7.005, 23.729], [10.126, 3.856, 17.723], [6.72, 5.86, 23.3], [1.366, 7.511, 18.495], [4.969, 1.758, 23.728], [1.471, 8.452, 22.211], [2.208, 2.538, 13.647], [10.45, 4.673, 19.65], [3.222, 2.084, 21.913], [10.221, 7.337, 21.919], [8.471, 8.451, 22.209], [10.22, 9.864, 21.729], [5.145, 7.194, 18.293], [6.72, 7.337, 21.917], [3.22, 9.865, 21.726], [10.22, 5.859, 23.3], [10.219, 0.617, 23.309], [3.22, 5.86, 23.3], [1.321, 8.673, 20.044], [8.949, 5.444, 17.032], [1.471, 1.76, 23.725], [10.139, 10.016, 19.579], [6.72, 0.613, 23.307], [1.776, 5.854, 19.599], [3.267, 4.397, 19.643], [7.393, 5.847, 18.361], [2.216, 0.71, 16.602], [2.788, 3.638, 17.833], [8.453, 0.488, 19.027], [10.086, 1.377, 16.451], [10.22, 2.085, 21.915], [4.975, 9.816, 23.682], [7.039, 9.297, 12.675], [4.972, 4.564, 23.671], [5.327, 5.718, 16.632], [9.394, 9.462, 14.852], [0.734, 1.08, 18.969], [8.094, 0.085, 13.694], [10.222, 4.612, 21.713], [6.719, 2.085, 21.914], [8.469, 3.199, 22.196], [3.221, 7.338, 21.918], [3.214, 7.276, 17.651], [0.459, 10.125, 16.005], [3.221, 0.615, 23.308], [8.516, 8.693, 20.07], [1.471, 7.004, 23.729], [1.63, 8.498, 15.456], [7.292, 1.492, 12.41], [4.135, 9.417, 14.433], [6.811, 7.82, 15.25], [7.904, 1.745, 17.248], [1.698, 3.192, 15.432], [1.908, 8.972, 12.97], [3.405, 0.474, 19.534], [6.415, 10.383, 9.81], [1.44, 3.394, 20.086], [6.996, 0.646, 15.211], [7.591, 4.305, 15.944], [4.6, 10.507, 11.958], [3.132, 4.998, 15.92], [4.623, 0.894, 15.925], [10.226, 7.314, 13.528], [10.146, 6.359, 18.451], [8.061, 8.863, 10.638]]}, "run_times": ["melt and quench of 2 cells with the learned potential PET-MAD, 64 runs (162 atoms): 4,202 to 8,250 s each on 4 vCPUs (AMD EPYC).", "r²SCAN relaxation, 127 runs (162 atoms): 141 to 1,299 s each on 16 vCPUs (AMD EPYC, Intel Xeon).", "HSE06 single point, 4 runs (162 atoms): 503 to 770 s each on 16 vCPUs (AMD EPYC, Intel Xeon)."]}